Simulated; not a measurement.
{"formula": "HfPdAs", "space_group": "P-62m", "property": "Bader charges", "method": {"name": "r²SCAN, with Bader's analysis of the density", "program": "our DFT code", "known_error": "In our tests on over 100 crystals, our DFT code's and VASP's mean charges of an element differed by 0.01 e in the median, and by about 0.3 e at most, in perchlorates, where our DFT code's match a calculation with all the electrons."}, "notes": ["Sites are numbered by element in the order of the structure's list, and are given only where an element's atoms differ by 0.05 e or more.", "A Bader charge is not an oxidation state: in a salt it's usually smaller, and in an alloy it also counts how the atoms share the space.", "Our own script averages the atoms' charges, and gives any maximum of the density on a bond between two like atoms of a non-metal or metalloid to those atoms.", "Electrons between the atoms, as in an electride, count as an atom's unless the density has a maximum there.", "The values leave out spin–orbit coupling."], "caution": "The crystal's structure or ground state is in some doubt; see the notes after the results.", "structure": {"cell": {"a": 6.697, "c": 3.934}, "sites": [["Hf", "3f", 0.4027, 0, 0], ["Pd", "3g", 0.7342, 0, 0.5], ["As", "1a", 0, 0, 0], ["As", "2d", "1/3", "2/3", 0.5]], "relaxed_in": "r²SCAN", "starting_structure": "a calculated one from the Materials Cloud three-dimensional crystals database, as copied in the data set Massive Atomic Diversity"}, "values": {"mean_charges_e": {"Hf": 1.62, "Pd": -0.62, "As": -1.0}, "charges_of_unlike_sites_e": {"As1": -0.74, "As2": -1.14}, "mean_basin_volumes_Å3": {"Hf": 14.3, "Pd": 17.8, "As": 18.9}}, "ground_state": {"method": "r²SCAN", "program": "our DFT code", "energy_above_hull_meV_per_atom": 111, "magnetic_order": "none"}, "notes_on_the_results": {"notes": ["The remaining notes are on the crystal's structure and ground state.", "Another structure of this formula, one built by analogy with a form of HfNiAs, in space group Pnma, lies 14 meV per atom below the crystal."]}, "run_times": {"this_property": ["Our DFT code, r²SCAN single point with Bader charges (9 atoms, 832 k-points): 42 s on 4 vCPUs (AMD EPYC)."]}}